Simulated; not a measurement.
{"formula": "Cs3K2PuF9", "space_group": "P-3m1", "property": "magnetic ordering temperature, exchange couplings and magnons", "method": {"name": "r²SCAN+U (U = 1 eV on Pu) fit to collinear orders' energies, with a classical Monte Carlo", "program": "The DFT code and UppASD 6.0.2", "known_error": "Our tests had too few crystals with such spins to give its error."}, "notes": ["These values belong to the calculated collinear order, which may well not be the real one, and another order would have others.", "The couplings are from the energies of collinear orders, with the relaxed crystal held. 6 runs were made, in cells of up to 30 atoms. The k-meshes have 18 to 36 points.", "The remaining notes are on the crystal's structure and ground state.", "r²SCAN+U can choose the wrong magnetic order, or give one to a crystal that really has none."], "caution": "Some of these results are doubtful; see the notes after them.", "structure": {"cell": {"a": 6.782, "c": 8.653}, "sites": [["Cs", "1a", 0, 0, 0], ["Cs", "2d", "1/3", "2/3", 0.2415], ["K", "2d", "1/3", "2/3", 0.8172], ["Pu", "1b", 0, 0, 0.5], ["F", "3e", 0.5, 0, 0], ["F", "6i", 0.1444, 0.8556, 0.6544]], "relaxed_in": "r²SCAN+U (U = 1 eV on Pu)", "starting_structure": "a calculated one from the Alexandria database"}, "values": {"curie_temperature_K": null}, "ground_state": {"method": "r²SCAN+U", "program": "dft", "energy_above_hull_meV_per_atom": 39, "magnetic_order": "ferromagnetic", "kind_of_order_is_decided_in_this_method": false}, "notes_on_the_results": {"notes": ["The fit is too poor for any of the figures below to be given as a value. Such a misfit comes from couplings of more than two spins, from orbitals that are filled differently in different orders, or from longer couplings than could be fitted.", "They are fitted to E = −Σ J e·e over pairs of unit vectors, so a positive J favours parallel spins. There are 2 couplings, out to 8.7 Å, which take in those of longer bonds. Of the couplings, 1 is too small to tell from none, and taken as none. The fit misses the energies by 0.00 meV per spin, where those energies span 0.00 meV per spin. The spins are Pu 4.0 μB, by the orders' net moments. Spin–orbit coupling is left out, and the functional describes the f moments of Pu badly, so what follows may be far from the truth.", "No coupling reaches 0.01 meV, so its spins are as good as free, and there are no values.", "The remaining notes are on the crystal's structure and ground state.", "The ground state's moments on plutonium are the spins alone, without the orbital moments that spin–orbit coupling brings. The real moments on plutonium, and their order, may be quite different, or they may vanish.", "The magnetic order is undecided, since the lowest states are too close to rank with confidence."]}, "run_times": {"this_property": ["r²SCAN+U single point, 6 runs (30 atoms, spin-polarised): from 26 s (36 k-points) to 65 s (18 k-points) on 16 vCPUs (Intel Xeon), summing to 5.0 min."]}}